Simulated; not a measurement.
{"material": "amorphous SiO₂/largely crystalline HfO₂ with an oxide layer of 50% Mg and 50% Rb", "family": "dipole layers between amorphous silica and largely crystalline hafnia", "design": {"dopant": "Rb", "codopant": "Mg", "share": 50}, "added_cations_1e14_per_cm2": {"Mg": 3.63, "Rb": 3.63}, "method": "Learned potentials made this structure. NEP89 quenched the two films, and PET-MAD relaxed them, and then, with every mass set to 25 u, melted the middle of the stack at 5000 K, held it at 3200 K for 4.5 ps, cooled it to 1400 K in 9 ps and then to 100 K, and relaxed it. r²SCAN at 500 eV (PAW, Γ point, dipole correction) then relaxed it for up to 12 steps, towards 0.12 eV/Å. Atoms tagged 0 stayed where the potentials put them, and those tagged 2 moved as one body. The undoped stacks' and crystalline oxides' values were calculated beforehand in the DFT code, with the same PAW files. A threshold shift is the vacuum step of a blank, which is the same stack with a layer of HfO₂, less this stack's.", "check_against_measurements": "This method missed its check: for six elements, differences between mean shifts were 0.32 V off, where 0.25 was allowed and predicting no change gives 0.44. That supports a large change's direction, and not its size. The other quantities are unchecked. No measured shift was compared for Rb.", "limits": "There is no silicon channel, gate metal or fixed charge, and the layer was put at the interface by hand. The potentials have no explicit long-range electrostatics. PET-MAD's energies favour large dipoles more than r²SCAN's do, so it probably exaggerates differences between layers. The slab's free faces can set its gap. The melt's height is fixed by an assumed volume for each oxide, which the added thickness mostly repeats.", "note": "This is one small glass. Its step scatters from glass to glass by 0.6 to 1.2 V, depending on the layer, so only the mean of many is a prediction. A state's shares are as the DFT code divides it among the atoms, and another division would give other shares.", "zero_of_the_shifts": "The blank only adds HfO₂ to HfO₂, which should shift nothing, yet its vacuum step lies 0.26 ± 0.05 V from that of the stack with no layer, for an unknown cause. So the zero of these shifts is unsure by about that much, and those from the blank were mostly more negative than the measured ones.", "threshold_shift_of_all_cells_V": {"mean": -1.329, "standard_error": 0.092, "cells": 126, "mean_from_the_stack_with_no_layer": -1.071}, "r2SCAN": {"vacuum_step_hafnia_less_silica_eV": -0.79, "slab_gap_eV": 3.534, "highest_filled_state_shares": {"O": 0.93, "Si": 0.03, "Hf": 0.0, "Rb": 0.02, "Mg": 0.01}, "lowest_empty_state_shares": {"O": 0.4, "Si": 0.0, "Hf": 0.59, "Rb": 0.0, "Mg": 0.0}, "threshold_shift_V": 0.243, "largest_force_left_eV_per_angstrom": 0.097, "dopants": {"Mg": {"effective_coordination_number": 3.51, "oxygen_bond_angstrom": 1.928, "share_of_its_oxygens_on_Si": 0.67, "share_of_its_oxygens_on_Hf": 0.42}, "Rb": {"effective_coordination_number": 6.71, "oxygen_bond_angstrom": 3.012, "share_of_its_oxygens_on_Si": 0.83, "share_of_its_oxygens_on_Hf": 0.31}}, "Si_O_Si_bridges": 42, "oxygens_on_one_Si": 13, "O_O_bonds": 0}, "structure_from_the_learned_potentials": {"cell_angstrom": [10.5, 10.5, 29.0], "elements": "O O Si Si O O O O O Si O O O Si Si Si O O Si O Si O O Si O Si O Si O O O O O O O Si Si O Si O Si Si Si O O O Si Si O Si O O O O Si O O Si O O O O O O Si O O O O O Si O Hf O O O O Hf Hf Hf O O O O O Hf O Hf O Hf O O O O Hf Hf O O Hf O O O Hf Hf Hf O O O O Hf O O Hf O O Hf Hf O O O O O O O O Hf O Hf O O O O Hf O O O Hf Hf O Hf O O Hf O O O Rb Mg O O Mg O Rb Rb Mg Mg O Rb", "tags": "01011100010100111110101100111011011000000010000101000001101110110101001122121222111121212111222212121112122211222112112212211112111212212221121211111111111111", "positions_angstrom": [[4.548, 9.423, 6.505], [9.851, 3.574, 9.524], [1.286, 8.733, 9.114], [0.636, 2.651, 9.896], [8.063, 5.089, 12.746], [3.891, 1.764, 11.282], [8.358, 1.677, 8.675], [8.595, 7.397, 7.969], [8.01, 4.345, 7.78], [4.751, 5.368, 10.227], [7.079, 8.586, 6.016], [0.297, 1.627, 11.08], [4.397, 6.359, 8.892], [4.321, 5.8, 7.396], [7.366, 0.235, 14.432], [3.084, 1.858, 12.743], [9.004, 8.702, 10.47], [2.423, 6.753, 16.002], [1.376, 5.505, 16.061], [0.946, 1.65, 8.657], [9.316, 7.415, 9.506], [2.76, 8.645, 8.427], [5.92, 1.312, 9.899], [7.585, 6.172, 11.572], [8.089, 6.135, 5.789], [7.242, 4.876, 6.436], [7.824, 9.696, 13.275], [4.571, 2.275, 9.916], [7.783, 1.74, 14.086], [6.336, 0.711, 5.533], [5.863, 0.033, 14.951], [3.516, 5.41, 11.261], [6.229, 2.314, 7.573], [0.03, 9.028, 15.479], [2.389, 3.331, 12.692], [0.662, 1.818, 7.046], [0.393, 9.435, 6.439], [3.767, 2.085, 8.507], [6.037, 2.273, 5.975], [2.039, 2.406, 6.471], [8.977, 3.139, 8.244], [6.831, 1.205, 8.573], [0.789, 0.162, 11.586], [0.237, 0.528, 6.14], [6.647, 10.227, 7.952], [4.456, 2.57, 5.834], [3.451, 2.866, 7.09], [8.834, 8.737, 12.275], [1.895, 8.942, 5.998], [2.158, 4.52, 11.592], [9.952, 2.892, 6.962], [6.951, 3.549, 5.464], [3.434, 4.455, 7.372], [9.718, 8.455, 5.846], [8.378, 7.651, 6.381], [5.026, 3.82, 9.86], [1.85, 3.67, 10.207], [3.227, 8.516, 6.853], [10.102, 9.968, 12.363], [1.058, 5.501, 12.087], [2.01, 0.581, 12.629], [3.613, 6.975, 6.525], [7.37, 7.69, 12.062], [6.095, 5.855, 10.943], [6.135, 9.835, 6.455], [8.686, 6.141, 10.334], [0.512, 7.299, 9.291], [9.674, 7.58, 12.989], [0.296, 9.447, 8.052], [5.799, 5.492, 6.829], [9.131, 8.86, 16.098], [1.453, 9.642, 10.459], [1.521, 0.183, 22.007], [5.356, 8.937, 21.528], [8.195, 10.251, 15.887], [0.152, 0.187, 23.48], [1.256, 7.149, 19.838], [9.358, 1.933, 23.107], [1.52, 7.183, 22.006], [9.358, 8.932, 23.11], [8.852, 5.488, 17.868], [1.247, 0.168, 19.925], [3.996, 7.233, 19.567], [6.515, 8.939, 17.938], [5.401, 7.186, 23.486], [7.674, 7.192, 18.264], [8.213, 0.183, 23.535], [5.001, 5.383, 19.4], [2.633, 1.933, 21.723], [10.306, 5.467, 19.388], [3.74, 1.742, 17.524], [8.918, 1.953, 17.782], [0.153, 7.186, 23.48], [8.212, 3.684, 23.534], [4.105, 8.932, 23.111], [6.769, 7.183, 22.012], [6.334, 5.574, 17.914], [0.105, 5.439, 21.522], [2.499, 0.118, 18.311], [7.881, 1.934, 21.724], [6.541, 0.239, 19.814], [9.066, 8.98, 17.8], [7.722, 3.688, 17.938], [1.52, 3.683, 22.006], [5.11, 8.934, 19.395], [8.212, 7.182, 23.536], [5.401, 0.185, 23.484], [7.882, 5.434, 21.723], [1.983, 4.005, 16.188], [5.189, 1.897, 19.35], [7.883, 8.933, 21.724], [5.401, 3.685, 23.486], [4.105, 5.433, 23.112], [3.437, 5.353, 18.077], [0.869, 5.798, 17.656], [4.106, 1.932, 23.113], [7.765, 0.244, 18.103], [6.5, 3.626, 19.74], [0.106, 8.938, 21.523], [5.355, 5.438, 21.528], [6.474, 7.222, 19.913], [0.152, 3.685, 23.478], [2.96, 3.684, 23.534], [9.215, 0.195, 19.583], [1.219, 1.765, 17.925], [10.293, 1.968, 19.373], [1.242, 3.751, 19.692], [6.77, 0.182, 22.012], [6.395, 1.859, 17.683], [9.208, 3.711, 19.524], [3.99, 3.49, 19.547], [2.961, 0.183, 23.534], [2.519, 7.256, 18.089], [0.105, 1.938, 21.521], [2.634, 8.934, 21.72], [3.978, 0.205, 19.673], [9.357, 5.433, 23.108], [6.769, 3.684, 22.012], [5.354, 1.939, 21.528], [2.537, 3.468, 18.06], [3.741, 8.995, 17.749], [2.96, 7.183, 23.533], [10.389, 8.942, 19.453], [2.633, 5.434, 21.722], [7.81, 4.09, 15.902], [1.267, 8.987, 18.003], [5.382, 9.035, 10.671], [10.036, 5.771, 13.097], [3.855, 1.747, 14.108], [0.114, 5.523, 15.032], [8.905, 5.693, 15.908], [8.189, 7.489, 16.071], [1.706, 8.17, 13.635], [0.171, 1.459, 15.058], [4.763, 1.376, 15.733], [7.65, 3.591, 14.048], [9.192, 7.228, 19.653], [5.332, 7.886, 15.414]]}, "structure_after_r2SCAN": {"cell_angstrom": [10.5, 10.5, 29.0], "elements": "O O Si Si O O O O O Si O O O Si Si Si O O Si O Si O O Si O Si O Si O O O O O O O Si Si O Si O Si Si Si O O O Si Si O Si O O O O Si O O Si O O O O O O Si O O O O O Si O Hf O O O O Hf Hf Hf O O O O O Hf O Hf O Hf O O O O Hf Hf O O Hf O O O Hf Hf Hf O O O O Hf O O Hf O O Hf Hf O O O O O O O O Hf O Hf O O O O Hf O O O Hf Hf O Hf O O Hf O O O Rb Mg O O Mg O Rb Rb Mg Mg O Rb", "tags": "01011100010100111110101100111011011000000010000101000001101110110101001122121222111121212111222212121112122211222112112212211112111212212221121211111111111111", "positions_angstrom": [[4.548, 9.423, 6.505], [9.859, 3.583, 9.517], [1.286, 8.733, 9.114], [0.667, 2.687, 9.864], [8.092, 5.136, 12.61], [3.883, 1.831, 11.233], [8.358, 1.677, 8.675], [8.595, 7.397, 7.969], [8.01, 4.345, 7.78], [4.783, 5.363, 10.187], [7.079, 8.586, 6.016], [0.355, 1.701, 11.085], [4.397, 6.359, 8.892], [4.321, 5.8, 7.396], [7.295, 0.253, 14.089], [3.096, 1.927, 12.692], [8.984, 8.761, 10.334], [2.476, 6.785, 15.557], [1.437, 5.533, 15.646], [0.946, 1.65, 8.657], [9.334, 7.435, 9.455], [2.76, 8.645, 8.427], [5.932, 1.332, 9.901], [7.596, 6.215, 11.468], [8.089, 6.135, 5.789], [7.242, 4.876, 6.436], [7.773, 9.821, 12.864], [4.594, 2.301, 9.883], [7.582, 1.786, 13.767], [6.336, 0.711, 5.533], [5.823, -0.065, 14.619], [3.599, 5.362, 11.271], [6.229, 2.314, 7.573], [0.091, 9.141, 15.082], [2.317, 3.361, 12.619], [0.662, 1.818, 7.046], [0.393, 9.435, 6.439], [3.767, 2.085, 8.507], [6.037, 2.273, 5.975], [2.039, 2.406, 6.471], [8.977, 3.139, 8.244], [6.831, 1.205, 8.573], [0.836, 0.216, 11.547], [0.237, 0.528, 6.14], [6.647, 10.227, 7.952], [4.456, 2.57, 5.834], [3.451, 2.866, 7.09], [8.837, 8.794, 12.076], [1.895, 8.942, 5.998], [2.189, 4.538, 11.496], [9.952, 2.892, 6.962], [6.951, 3.549, 5.464], [3.434, 4.455, 7.372], [9.718, 8.455, 5.846], [8.378, 7.651, 6.381], [5.081, 3.83, 9.785], [1.903, 3.696, 10.103], [3.227, 8.516, 6.853], [10.12, 10.01, 12.242], [1.106, 5.586, 11.853], [2.056, 0.62, 12.597], [3.613, 6.975, 6.525], [7.342, 7.719, 11.932], [6.128, 5.848, 10.87], [6.135, 9.835, 6.455], [8.729, 6.159, 10.275], [0.512, 7.299, 9.291], [9.656, 7.615, 12.777], [0.296, 9.447, 8.052], [5.799, 5.492, 6.829], [9.183, 8.928, 15.665], [1.496, 9.68, 10.426], [1.588, 0.253, 21.538], [5.423, 9.007, 21.059], [8.228, 10.31, 15.461], [0.22, 0.257, 23.011], [1.322, 7.214, 19.373], [9.425, 2.003, 22.638], [1.587, 7.253, 21.537], [9.425, 9.002, 22.641], [8.922, 5.554, 17.417], [1.311, 0.237, 19.458], [4.054, 7.303, 19.107], [6.588, 9.005, 17.495], [5.468, 7.256, 23.017], [7.745, 7.259, 17.825], [8.28, 0.253, 23.067], [5.07, 5.462, 18.938], [2.7, 2.003, 21.255], [10.366, 5.534, 18.941], [3.805, 1.83, 17.162], [8.967, 2.017, 17.344], [0.22, 7.256, 23.012], [8.28, 3.754, 23.065], [4.172, 9.002, 22.642], [6.836, 7.253, 21.543], [6.4, 5.663, 17.452], [0.173, 5.509, 21.054], [2.564, 0.184, 17.859], [7.948, 2.003, 21.255], [6.598, 0.321, 19.352], [9.128, 9.044, 17.356], [7.792, 3.755, 17.525], [1.588, 3.753, 21.538], [5.17, 9.001, 18.93], [8.279, 7.252, 23.068], [5.468, 0.255, 23.016], [7.949, 5.504, 21.254], [2.062, 4.047, 15.755], [5.228, 1.967, 18.904], [7.95, 9.003, 21.255], [5.468, 3.755, 23.017], [4.172, 5.503, 22.643], [3.532, 5.416, 17.612], [0.96, 5.834, 17.237], [4.173, 2.002, 22.644], [7.826, 0.3, 17.671], [6.562, 3.686, 19.268], [0.173, 9.008, 21.055], [5.422, 5.508, 21.06], [6.532, 7.286, 19.452], [0.22, 3.755, 23.01], [3.027, 3.754, 23.065], [9.282, 0.254, 19.131], [1.274, 1.834, 17.471], [10.359, 2.029, 18.917], [1.303, 3.815, 19.247], [6.837, 0.252, 21.544], [6.419, 1.893, 17.188], [9.274, 3.777, 19.083], [4.052, 3.577, 19.127], [3.028, 0.253, 23.066], [2.588, 7.32, 17.635], [0.173, 2.008, 21.053], [2.701, 9.004, 21.251], [4.032, 0.261, 19.233], [9.424, 5.503, 22.64], [6.836, 3.754, 21.543], [5.421, 2.009, 21.059], [2.603, 3.544, 17.632], [3.811, 9.065, 17.293], [3.027, 7.253, 23.065], [10.462, 9.003, 18.99], [2.7, 5.504, 21.253], [7.812, 4.143, 15.521], [1.336, 9.047, 17.547], [5.36, 9.18, 10.796], [10.054, 5.808, 12.798], [3.957, 1.893, 13.994], [0.136, 5.532, 14.678], [8.889, 5.752, 15.452], [8.238, 7.566, 15.628], [1.759, 8.174, 13.31], [0.088, 1.632, 14.763], [4.994, 1.431, 15.524], [7.545, 3.618, 13.727], [9.257, 7.299, 19.205], [5.396, 7.762, 14.966]]}, "run_times": ["melt and quench of 2 cells with the learned potential PET-MAD, 64 runs (158 atoms): 4,064 to 5,571 s each on 4 vCPUs (AMD EPYC).", "r²SCAN relaxation, 126 runs (158 atoms): 115 to 1,168 s each on 16 vCPUs (AMD EPYC, Intel Xeon).", "HSE06 single point, 4 runs (158 atoms): 514 to 966 s each on 16 vCPUs (AMD EPYC, Intel Xeon)."]}